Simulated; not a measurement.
{"formula": "Ti2NiPdCu2In2", "space_group": "P-4m2", "property": "Bader charges", "method": {"name": "r²SCAN, with Bader's analysis of the density", "program": "our DFT code", "known_error": "In our tests on over 100 crystals, our DFT code's and VASP's mean charges of an element differed by 0.01 e in the median, and by about 0.3 e at most, in perchlorates, where our DFT code's match a calculation with all the electrons."}, "notes": ["Sites are numbered by element in the order of the structure's list, and are given only where an element's atoms differ by 0.05 e or more.", "A Bader charge is not an oxidation state: in a salt it's usually smaller, and in an alloy it also counts how the atoms share the space.", "Our own script averages the atoms' charges, and gives any maximum of the density on a bond between two like atoms of a non-metal or metalloid to those atoms.", "Electrons between the atoms, as in an electride, count as an atom's unless the density has a maximum there."], "structure": {"cell": {"a": 4.368, "c": 6.306}, "sites": [["Ti", "2g", 0, 0.5, 0.2386], ["Ni", "1a", 0, 0, 0], ["Pd", "1c", 0.5, 0.5, 0.5], ["Cu", "1b", 0.5, 0.5, 0], ["Cu", "1d", 0, 0, 0.5], ["In", "2g", 0, 0.5, 0.758]], "relaxed_in": "r²SCAN", "starting_structure": "a calculated one from the Open Quantum Materials Database"}, "values": {"mean_charges_e": {"Ti": 1.37, "Ni": -0.86, "Pd": -1.13, "Cu": -0.49, "In": 0.11}, "charges_of_unlike_sites_e": {"Cu1": -0.54, "Cu2": -0.45}, "mean_basin_volumes_Å3": {"Ti": 10.7, "Ni": 15.7, "Pd": 19.6, "Cu": 14.6, "In": 17.2}}, "ground_state": {"method": "r²SCAN", "program": "our DFT code", "energy_above_hull_meV_per_atom": 26, "magnetic_order": "none"}, "run_times": {"this_property": ["Our DFT code, r²SCAN single point with Bader charges (8 atoms, 720 k-points): 48 s on 4 vCPUs (AMD EPYC)."]}}